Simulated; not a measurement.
{"material": "amorphous Hf₇₅Ti₂₅ oxide", "nominal_atomic_percent": {"Hf": 25.0, "O": 66.67, "Ti": 8.33}, "how_its_cells_were_made": "The learned potential PET-MAD-S 1.6 cooled 6 melts of about 100 atoms (starting temperature 4100 to 4400 K) at 90 to 96 K/ps, with its pressure corrected to DFT's, to 45% of their starting temperature, and then to 300 K in a few ps. VASP, in r²SCAN+rVV10 without spin, then relaxed each glass's atoms and volume at 0 K. Springs kept the hot anions from pairing. So fast a quench leaves more disorder than a real glass has, and the composition may really crystallise or unmix.", "cell": "Number 2 of 6. One cell's values scatter about the glass's.", "atoms_in_the_cell": {"Hf": 25, "O": 68, "Ti": 9}, "structure": {"method": "A learned potential's quench, last relaxed in r²SCAN+rVV10 by our DFT code.", "cubic_cell_side_angstrom": 10.665, "positions_angstrom": {"Hf": [[0.93, 4.45, 6.97], [1.5, 7.43, 5.42], [9.73, 10.12, 7.91], [8.7, 10.33, 2.25], [5.15, 5.25, 1.05], [5.21, 7.33, 3.8], [3.01, 3.47, 9.98], [3.31, 10.24, 10.09], [3.74, 5.09, 5.77], [2.1, 1.45, 7.49], [3.6, 9.39, 6.3], [2.34, 5.18, 2.76], [8.45, 2.4, 6.03], [5.81, 3.28, 4.09], [10.45, 4.45, 0.11], [4.33, 6.46, 8.85], [6.88, 5.64, 6.22], [5.93, 8.82, 0.75], [5.49, 1.68, 1.15], [5.96, 10.52, 3.95], [1.45, 7.16, 8.9], [6.66, 8.88, 7.25], [2.81, 2.09, 4.27], [2.51, 9.52, 2.84], [9.19, 6.44, 7.84]], "O": [[9.06, 3.34, 9.89], [4.74, 3.22, 5.83], [7.45, 3.95, 5.19], [1.54, 3.3, 8.49], [3.31, 4.25, 1.22], [4.02, 6.36, 2.46], [6.77, 2.1, 10.3], [9.21, 4.03, 1.95], [6.23, 8.72, 2.71], [5.9, 3.49, 2.03], [1.21, 3.27, 3.29], [9.91, 3.59, 6.56], [0.97, 2.92, 0.42], [2.04, 9.31, 4.92], [5.8, 0.24, 7.72], [3.68, 3.93, 3.82], [3.51, 0.89, 5.88], [5.55, 10.49, 10.29], [2.59, 5.69, 9.82], [8.8, 6.31, 5.86], [10.63, 5.47, 9.04], [4.72, 1.5, 3.3], [0.7, 7.72, 0.2], [6.75, 7.51, 5.25], [1.77, 0.99, 9.49], [2.05, 3.01, 5.99], [10.23, 9.01, 1.92], [8.79, 8.93, 6.49], [10.06, 8.13, 8.76], [6.64, 1.54, 5.06], [6.88, 0.56, 2.13], [10.47, 7.94, 4.41], [2.0, 8.3, 7.2], [8.93, 6.74, 3.09], [9.37, 2.01, 4.26], [1.95, 0.69, 3.27], [9.99, 1.18, 1.75], [8.02, 9.14, 0.76], [4.85, 4.52, 9.78], [3.03, 8.26, 9.6], [6.67, 2.6, 7.83], [5.66, 9.69, 5.71], [3.93, 2.43, 8.29], [7.28, 7.11, 7.9], [5.38, 7.08, 10.58], [2.69, 5.72, 7.41], [9.15, 6.62, 0.53], [7.74, 9.71, 8.84], [0.35, 6.49, 6.89], [7.16, 4.95, 0.2], [0.48, 0.43, 7.01], [3.76, 1.73, 0.25], [7.94, 4.79, 7.96], [8.14, 9.71, 4.04], [4.84, 8.17, 7.7], [0.61, 5.55, 1.75], [3.27, 10.46, 8.03], [10.11, 10.4, 10.0], [1.75, 10.29, 0.9], [5.5, 5.38, 4.65], [6.52, 6.16, 2.38], [4.22, 9.36, 3.87], [3.72, 7.2, 5.28], [8.55, 1.06, 7.63], [1.81, 5.43, 4.88], [4.05, 9.46, 1.31], [1.77, 7.47, 3.01], [5.17, 5.48, 7.26]], "Ti": [[7.4, 3.79, 9.44], [10.22, 2.69, 2.86], [5.12, 1.92, 7.07], [0.65, 0.88, 0.25], [9.76, 8.46, 10.65], [0.0, 7.27, 2.41], [8.7, 7.95, 4.85], [7.0, 0.77, 8.91], [8.15, 5.66, 1.77]]}}, "density": {"method": "The volume that VASP's r²SCAN+rVV10 gave after the learned potential's quench.", "known_error": "It was 4% from the measured density (root mean square) in 45 oxide glasses and dense films.", "g_per_cm3": 8.19}, "thermal_conductivity": {"method": "Calculated by the harmonic theory of Allen and Feldman, in r²SCAN+rVV10 without spin, by our plane-wave PAW DFT code. That relaxed the cell's atoms again at its volume, to 0.003 eV/Å, and found its force constants by perturbation theory, at 500 eV and Γ. They were interpolated to 4×4×4 wavevectors, with the long-ranged forces of the Born charges. A mode's diffusivity sums its couplings to the others by the heat flux, and we gave that sum's delta function a Gaussian's standard deviation of 1.1 meV, which is four spacings of the lower half of the modes. The modes have Bose–Einstein statistics, and the structure is frozen at every temperature. Anharmonicity, the long free paths of sound waves, any electrons' heat and a film's interfaces are left out.", "known_error": "It usually reads low, and it failed its check on films. For about 55 bulk oxide glasses at room temperature, it gave a median 0.8 of the measured value, and 0.65 to 1.1 for eight in ten. About a quarter of those were measured as diffusivities, which we multiplied by our own heat capacities. For 19 oxide and nitride films the median was 0.8 too, but that range was 0.5 to 1.6, and it predicted the changes between one laboratory's films no better than assuming none. In–Zn and In–Ga–Zn oxides read 0.45 to 0.75, and no oxide of Hf or Zr could be checked. Other temperatures are nearly unchecked, and the cold values can be much lower still, as Si₃N₄'s was at 100 K.", "at_300_k_w_per_m_k": 0.89, "along_x_y_and_z_at_300_k_w_per_m_k": [0.888, 0.873, 0.91], "by_temperature_w_per_m_k": {"100 K": 0.411, "150 K": 0.585, "200 K": 0.72, "250 K": 0.819, "300 K": 0.89, "400 K": 0.981, "500 K": 1.03, "600 K": 1.06}}, "dielectric_response": {"method": "Perturbation theory in r²SCAN+rVV10 by our DFT code, on a shifted 2×2×2 mesh, with the ions' part from the harmonic modes at Γ. One soft mode can dominate that part in a cell.", "known_error": "These weren't themselves checked against measurements. In 356 oxide cells both constants were a median 2% above those of a method in VASP, whose static constant erred by about 25% against measured oxides. That one was 1.6 to 1.8 times too high for five of nine films with much La or Zr, and only 0.4 to 0.6 of the four highest measured constants, those of Nb₂O₅, SrTa₂O₆, LaLuO₃ and a bismuth borate.", "electronic_dielectric_constant": 4.75, "static_dielectric_constant": 21.2, "mean_born_charges_e": {"Hf": 5.11, "O": -2.52, "Ti": 4.87}}, "run_times": ["r²SCAN+rVV10 relaxation, perturbation theory with a field and Allen–Feldman sums in our DFT code (102 atoms): 778 s on 16 vCPUs (AMD EPYC)."]}